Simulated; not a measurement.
{"formula": "Sc5Zn4Ga", "space_group": "P4/mmm", "property": "optical response and colour of a metal", "method": {"name": "r²SCAN", "program": "dft", "known_error": "In our tests on 21 metals, its reflectance near 633 nm missed the measured one by 4 percentage points in the median, but by 19 to 28 in copper, TiN and AuAl₂, and in an earlier test by 38 in VN."}, "notes": ["The spectrum is that of independent particles, without local fields or spin–orbit coupling. The free electrons' damping isn't calculated, but taken as 0.1 eV. The transitions between bands are smeared by 0.1 eV, and their lifetimes, which would smooth peaks and dips, are left out.", "A reflectance is a flat surface's at normal incidence, and the colour is that of its mirror reflection in daylight. They and ε are means over polarisations. The film is free-standing and has that mean ε, and the sunlight is AM1.5G. The sphere is far smaller than the wavelength, and a value for a range is a mean over photon energy.", "The lowest plasmon is taken as the first energy at which ε₁ rises through zero with an ε₂ under 2, or under 5 if that zero is sharp. The strongest peak of energy loss can lie far higher. Over 8 eV ε₁ often grazes zero, so the plasmon can be many eV wide, and another zero could have counted. Its energy hasn't been tested against measurement."], "values": {"unscreened_plasma_energy_of_free_electrons_eV": 3.88, "least_unscreened_plasma_energy_over_polarisations_eV": 3.41, "polarisation_of_plasmon_and_onset": "across c", "lowest_plasmon_eV": 13.56, "interband_onset_eV": null, "reflectance_percent": {"450 nm": 48, "550 nm": 51, "633 nm": 54, "650 nm": 54}, "permittivity_at_633_nm": {"ε1": 0.45, "ε2": 21}, "interband_ε2": {"0.5 eV": 10, "0.75 eV": 4.0, "1 eV": 7.4, "1.25 eV": 20, "1.5 eV": 26, "2 eV": 20, "3 eV": 13, "5 eV": 7.9}, "colour_CIELAB": {"L*": 77, "a*": 1, "b*": 3, "C*": 4}, "sunlight_absorbed_by_an_opaque_piece_percent": 47, "daylight_through_a_10_nm_film_percent": 26, "width_of_hyperbolic_range_eV": 0.0, "absorption_of_a_small_sphere_in_water_um2_per_um3": {"400 to 700 nm": 16, "700 to 1350 nm": 4.6}, "mean_interband_ε2_from_800_to_2500_nm": 13}, "structure": {"cell": {"a": 3.333, "c": 16.648}, "sites": [["Sc", "1a", 0, 0, 0], ["Sc", "2g", 0, 0, 0.2], ["Sc", "2g", 0, 0, 0.3989], ["Zn", "2h", 0.5, 0.5, 0.1005], ["Zn", "2h", 0.5, 0.5, 0.2983], ["Ga", "1d", 0.5, 0.5, 0.5]], "relaxed_in": "r²SCAN", "starting_structure": "a calculated one from the Alexandria database"}, "ground_state": {"method": "r²SCAN", "program": "dft", "energy_above_hull_meV_per_atom": 7, "magnetic_order": "none"}, "notes_on_the_results": {"notes": ["The free electrons' plasma energy is 3.88 eV (4.1 across c and 3.4 along c). The plasmon is given for light polarised across c, where the crystal conducts best. That polarisation's ε₁ first rises through zero at 0.87 eV, but with an ε₂ of 6.9 that is too damped to count as a plasmon. The lowest zero that is sharp, or has little loss, is the plasmon at 13.56 eV.", "Up to 8 eV, the mean ε₂ of the transitions between bands has local peaks of 26 at 1.6 eV and 12 at 6.0 eV. For light polarised across c, the ε₂ of the transitions between bands is already over 1 at 0.3 eV, the lowest energy that is looked at, so no onset is given. A clear window, in which it stays under 1 just above the plasmon, is looked for only where the plasmon lies under 5 eV.", "Between 0.5 and 5 eV, a small sphere of it in water absorbs with its most prominent peak at 0.84 eV, where its cross-section for each volume is 13 μm² per μm³ and ε is −2.7 + 6.7i. By 5 eV that cross-section has risen further, to 58. The sphere's plasmon needs ε₁ near −3.5 and a small ε₂.", "From 2.02 eV to 2.51 eV, ε₁ is negative for one polarisation and positive for another, and that is the widest of several such stretches. But to count as hyperbolic it has to be larger in size than ε₂ in both, and no such range is 0.05 eV wide. Within that stretch it comes nearest at 2.28 eV, where ε is −0.65 + 16i across c and 0.66 + 16i along c."]}, "run_times": {"this_property": ["r²SCAN single point with independent-particle optics (10 atoms, 324 k-points, 162-point k-mesh for the optics, 140 bands, k·p interpolation between the k-points): 82 s on 4 vCPUs (AMD EPYC)."]}}